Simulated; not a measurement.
{"formula": "Hf2CoRhBi2", "space_group": "Pm", "property": "Bader charges", "method": {"name": "r²SCAN, with Bader's analysis of the density", "program": "our DFT code", "known_error": "In our tests on over 100 crystals, our DFT code's and VASP's mean charges of an element differed by 0.01 e in the median, and by about 0.3 e at most, in perchlorates, where our DFT code's match a calculation with all the electrons."}, "notes": ["Sites are numbered by element in the order of the structure's list, and are given only where an element's atoms differ by 0.05 e or more.", "A Bader charge is not an oxidation state: in a salt it's usually smaller, and in an alloy it also counts how the atoms share the space.", "Our own script averages the atoms' charges, and gives any maximum of the density on a bond between two like atoms of a non-metal or metalloid to those atoms.", "The values leave out spin–orbit coupling.", "The remaining notes are on the crystal's structure and ground state.", "r²SCAN puts the magnetic metals Cr, Fe and Co too low in energy beside many of their compounds, so one that has been made can seem unstable, most of all where that element is among its competing phases."], "caution": "The crystal's structure or ground state is in some doubt; see the notes after the results.", "structure": {"cell": {"a": 7.685, "b": 4.428, "c": 14.708, "beta": 99.89}, "sites": [["Hf", "1a", 0, 0, 0], ["Hf", "1a", 0.2451, 0, 0.7515], ["Hf", "1a", 0.4939, 0, 0.502], ["Hf", "1a", 0.7467, 0, 0.2444], ["Hf", "1b", 0.0018, 0.5, 0.5026], ["Hf", "1b", 0.2457, 0.5, 0.2448], ["Hf", "1b", 0.4994, 0.5, 0.0019], ["Hf", "1b", 0.7544, 0.5, 0.7537], ["Co", "1a", 0.1856, 0, 0.5647], ["Co", "1a", 0.6864, 0, 0.0623], ["Co", "1a", 0.9392, 0, 0.815], ["Co", "1b", 0.186, 0.5, 0.0614], ["Rh", "1a", 0.4325, 0, 0.3091], ["Rh", "1b", 0.4361, 0.5, 0.8144], ["Rh", "1b", 0.686, 0.5, 0.5655], ["Rh", "1b", 0.9357, 0.5, 0.3093], ["Bi", "1a", 0.1235, 0, 0.3798], ["Bi", "1a", 0.3711, 0, 0.1188], ["Bi", "1a", 0.6333, 0, 0.8787], ["Bi", "1a", 0.882, 0, 0.6299], ["Bi", "1b", 0.1183, 0.5, 0.8779], ["Bi", "1b", 0.3651, 0.5, 0.6247], ["Bi", "1b", 0.6234, 0.5, 0.3753], ["Bi", "1b", 0.8723, 0.5, 0.1187]], "relaxed_in": "r²SCAN", "starting_structure": "a calculated one from the Open Quantum Materials Database"}, "values": {"mean_charges_e": {"Hf": 1.58, "Co": -0.97, "Rh": -1.38, "Bi": -0.4}, "charges_of_unlike_sites_e": {"Hf1": 1.5, "Hf2": 1.58, "Hf3": 1.62, "Hf4": 1.62, "Hf5": 1.58, "Hf6": 1.62, "Hf7": 1.54, "Hf8": 1.58, "Bi1": -0.34, "Bi2": -0.47, "Bi3": -0.4, "Bi4": -0.4, "Bi5": -0.46, "Bi6": -0.4, "Bi7": -0.27, "Bi8": -0.47}, "mean_basin_volumes_Å3": {"Hf": 15.5, "Co": 16.8, "Rh": 21.9, "Bi": 26.8}}, "ground_state": {"method": "r²SCAN", "program": "our DFT code", "energy_above_hull_meV_per_atom": 10, "magnetic_order": "none"}, "notes_on_the_results": {"notes": ["The remaining notes are on the crystal's structure and ground state.", "The ground state's band edges weren't searched for again with spin–orbit coupling, so its gap with that may be too wide.", "Spin–orbit coupling narrows the gap in r²SCAN little, if at all. In our tests on such compounds of Pb, Bi or Po, that gap was typically 20 to 30% narrower than HSE06's, which may itself be too wide."]}, "run_times": {"this_property": ["Our DFT code, r²SCAN single point with Bader charges (24 atoms, 84 k-points): 95 s on 16 vCPUs (AMD EPYC)."]}}